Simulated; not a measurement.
{"series": "Binding of L, with a charge of −1, to give Mn(III) with 1 × L, at a net charge of +2", "what_changes": "the ligand L", "about": "These values are gathered from the members' own records, and the series may have further members that aren't given here. A pair of members is compared in the methods that have both. The methods disagree on it if two put it in opposite orders, each by more than any stated margin, and it's otherwise too close to tell if one is within that margin. Signs are counted likewise. A percentage is null where the mean size is within the margin. Agreement between methods doesn't show that they're right.", "quantities": [{"quantity": "log₁₀ K of binding, with 12 outer waters", "methods_and_checks": ["Single points in def2-TZVPD and SMD water, with any CCSD(T) in a local approximation (DLPNO) and near its basis limit, on B3LYP-D4's structures and vibrations of the lowest forms that a learned potential proposed, at 25 °C. Any CCSD(T) has ωB97M-V's outer waters. All methods share their arrangements, which scatter by about 6 kJ/mol a solute, so small differences between members may be chance. Against 553 binding constants that were measured, or follow from measured constants, ωB97M-V's values with 12 outer waters were 2.5 powers of ten off on average (50% of their mean size), with a mean error of +1.8. The other methods' average misses were: PBE0-D3(BJ) 3.3, r²SCAN-D4 2.9, CCSD(T) 2.5 (on 131). Between like-charged cases that differ only in the ion or the ligand, the 2741 changes were off by 67% of their measured mean size, and 92% of the 1754 of a power of ten or more had the right sign. Within one oxidation state, the 2708 changes were off by 67% of their measured mean size, and 92% of the 1736 of a power of ten or more had the right sign. The check of ωB97M-V, whose marks were 2 powers of ten, 50% and 85%, was missed."], "members": [{"member": "acetate, as C₂H₃O₂⁻", "note": "[Mn(H₂O)₆]³⁺ + C₂H₃O₂⁻ ⇌ [Mn(C₂H₃O₂)(H₂O)₅]²⁺ + H₂O.", "ωB97M-V": 7.4, "PBE0-D3(BJ)": 6.9, "r²SCAN-D4": 6.9}, {"member": "acetylacetonate, as C₅H₇O₂⁻", "note": "[Mn(H₂O)₆]³⁺ + C₅H₇O₂⁻ ⇌ [Mn(C₅H₇O₂)(H₂O)₄]²⁺ + 2 H₂O.", "ωB97M-V": 17.0, "PBE0-D3(BJ)": 18.3, "r²SCAN-D4": 17.9}, {"member": "chloride, as Cl⁻", "note": "[Mn(H₂O)₆]³⁺ + Cl⁻ ⇌ [MnCl(H₂O)₅]²⁺ + H₂O.", "ωB97M-V": 1.0, "PBE0-D3(BJ)": 0.9, "r²SCAN-D4": 0.6}, {"member": "fluoride, as F⁻", "note": "[Mn(H₂O)₆]³⁺ + F⁻ ⇌ [MnF(H₂O)₅]²⁺ + H₂O.", "ωB97M-V": 6.5, "PBE0-D3(BJ)": 5.4, "r²SCAN-D4": 4.9}, {"member": "glycinate, as C₂H₄NO₂⁻", "note": "[Mn(H₂O)₆]³⁺ + C₂H₄NO₂⁻ ⇌ [Mn(C₂H₅NO₂)(OH)(H₂O)₄]²⁺ + H₂O.", "ωB97M-V": 13.2, "PBE0-D3(BJ)": 13.1, "r²SCAN-D4": 12.8}, {"member": "nitrate, as NO₃⁻", "note": "[Mn(H₂O)₆]³⁺ + NO₃⁻ ⇌ [Mn(NO₃)(H₂O)₅]²⁺ + H₂O.", "ωB97M-V": -0.5, "PBE0-D3(BJ)": 0.3, "r²SCAN-D4": 0.1}, {"member": "peroxide, as HO₂⁻", "note": "[Mn(H₂O)₆]³⁺ + HO₂⁻ ⇌ [Mn(HO₂)(H₂O)₅]²⁺ + H₂O. Its record lists a doubt.", "ωB97M-V": 13.9, "PBE0-D3(BJ)": 14.1, "r²SCAN-D4": 13.9}, {"member": "phosphate, as H₂PO₄⁻", "note": "[Mn(H₂O)₆]³⁺ + H₂PO₄⁻ ⇌ [Mn(H₂PO₄)(H₂O)₅]²⁺ + H₂O.", "ωB97M-V": 2.3, "PBE0-D3(BJ)": 2.8, "r²SCAN-D4": 1.4}, {"member": "silicate, as H₃SiO₄⁻", "note": "[Mn(H₂O)₆]³⁺ + H₃SiO₄⁻ ⇌ [Mn(H₃SiO₄)(H₂O)₅]²⁺ + H₂O.", "ωB97M-V": 13.0, "PBE0-D3(BJ)": 12.0, "r²SCAN-D4": 11.2}], "agreement": {"margin": 0.5, "all methods": {"on_each_member's_sign": {"agree": 8, "disagree": 0, "too_close_to_tell": 1}, "on_each_pair's_order": {"agree": 34, "disagree": 0, "too_close_to_tell": 2}}, "PBE0-D3(BJ) against ωB97M-V": {"on_each_member's_sign": {"agree": 8, "disagree": 0, "too_close_to_tell": 1}, "on_each_pair's_order": {"agree": 35, "disagree": 0, "too_close_to_tell": 1}, "mean_difference": 0.0, "mean_absolute_difference_as_percent_of_the_mean_size": 7.5, "mean_absolute_difference_in_changes_between_members_as_percent_of_their_mean_size": 12.6}, "r²SCAN-D4 against ωB97M-V": {"on_each_member's_sign": {"agree": 8, "disagree": 0, "too_close_to_tell": 1}, "on_each_pair's_order": {"agree": 34, "disagree": 0, "too_close_to_tell": 2}, "mean_difference": -0.456, "mean_absolute_difference_as_percent_of_the_mean_size": 9.5, "mean_absolute_difference_in_changes_between_members_as_percent_of_their_mean_size": 14.1}}}, {"quantity": "log₁₀ K of binding, with no outer waters", "methods_and_checks": ["Single points in def2-TZVPD and SMD water, with any CCSD(T) in a local approximation (DLPNO) and near its basis limit, on B3LYP-D4's structures and vibrations of the lowest forms that a learned potential proposed, at 25 °C. Each species' form was chosen by ωB97M-V, allowing for outer waters, and so needn't be its lowest without them, or in another method. Against 553 binding constants that were measured, or follow from measured constants, ωB97M-V's values with no outer waters were 9.3 powers of ten off on average (185% of their mean size), with a mean error of +9.3. The other methods' average misses were: PBE0-D3(BJ) 10.0, r²SCAN-D4 10.1, LC-ωPBE-D3(BJ) 10.4, CCSD(T) 9.1 (on 188). Between like-charged cases that differ only in the ion or the ligand, the 2741 changes were off by 121% of their measured mean size, and 93% of the 1754 of a power of ten or more had the right sign. Within one oxidation state, the 2708 changes were off by 120% of their measured mean size, and 93% of the 1736 of a power of ten or more had the right sign. The check of ωB97M-V, whose marks were 2 powers of ten, 50% and 85%, was missed."], "members": [{"member": "acetate, as C₂H₃O₂⁻", "note": "[Mn(H₂O)₆]³⁺ + C₂H₃O₂⁻ ⇌ [Mn(C₂H₃O₂)(H₂O)₅]²⁺ + H₂O.", "ωB97M-V": 18.9, "PBE0-D3(BJ)": 20.0, "r²SCAN-D4": 21.1, "LC-ωPBE-D3(BJ)": 19.1}, {"member": "acetylacetonate, as C₅H₇O₂⁻", "note": "[Mn(H₂O)₆]³⁺ + C₅H₇O₂⁻ ⇌ [Mn(C₅H₇O₂)(H₂O)₄]²⁺ + 2 H₂O.", "ωB97M-V": 33.0, "PBE0-D3(BJ)": 34.1, "r²SCAN-D4": 35.1, "LC-ωPBE-D3(BJ)": 34.0}, {"member": "chloride, as Cl⁻", "note": "[Mn(H₂O)₆]³⁺ + Cl⁻ ⇌ [MnCl(H₂O)₅]²⁺ + H₂O.", "ωB97M-V": 16.2, "PBE0-D3(BJ)": 17.4, "r²SCAN-D4": 17.8, "LC-ωPBE-D3(BJ)": 16.8}, {"member": "fluoride, as F⁻", "note": "[Mn(H₂O)₆]³⁺ + F⁻ ⇌ [MnF(H₂O)₅]²⁺ + H₂O.", "ωB97M-V": 29.4, "PBE0-D3(BJ)": 29.4, "r²SCAN-D4": 31.2, "LC-ωPBE-D3(BJ)": 28.6}, {"member": "glycinate, as C₂H₄NO₂⁻", "note": "[Mn(H₂O)₆]³⁺ + C₂H₄NO₂⁻ ⇌ [Mn(C₂H₅NO₂)(OH)(H₂O)₄]²⁺ + H₂O.", "ωB97M-V": 29.9, "PBE0-D3(BJ)": 31.2, "r²SCAN-D4": 32.7, "LC-ωPBE-D3(BJ)": 30.8}, {"member": "nitrate, as NO₃⁻", "note": "[Mn(H₂O)₆]³⁺ + NO₃⁻ ⇌ [Mn(HNO₃)(OH)(H₂O)₄]²⁺ + H₂O.", "ωB97M-V": 4.2, "PBE0-D3(BJ)": 5.2, "r²SCAN-D4": 6.9, "LC-ωPBE-D3(BJ)": 4.4}, {"member": "peroxide, as HO₂⁻", "note": "[Mn(H₂O)₆]³⁺ + HO₂⁻ ⇌ [Mn(HO₂)(H₂O)₅]²⁺ + H₂O. Its record lists a doubt.", "ωB97M-V": 32.9, "PBE0-D3(BJ)": 34.8, "r²SCAN-D4": 36.7, "LC-ωPBE-D3(BJ)": 33.0}, {"member": "phosphate, as H₂PO₄⁻", "note": "[Mn(H₂O)₆]³⁺ + H₂PO₄⁻ ⇌ [Mn(H₂PO₄)(H₂O)₅]²⁺ + H₂O.", "ωB97M-V": 15.4, "PBE0-D3(BJ)": 16.3, "r²SCAN-D4": 16.7, "LC-ωPBE-D3(BJ)": 15.7}, {"member": "silicate, as H₃SiO₄⁻", "note": "[Mn(H₂O)₆]³⁺ + H₃SiO₄⁻ ⇌ [Mn(H₃SiO₄)(H₂O)₅]²⁺ + H₂O.", "ωB97M-V": 26.6, "PBE0-D3(BJ)": 27.6, "r²SCAN-D4": 28.1, "LC-ωPBE-D3(BJ)": 27.1}], "agreement": {"margin": 0.5, "all methods": {"on_each_member's_sign": {"agree": 9, "disagree": 0}, "on_each_pair's_order": {"agree": 34, "disagree": 1, "too_close_to_tell": 1}}, "PBE0-D3(BJ) against ωB97M-V": {"on_each_member's_sign": {"agree": 9, "disagree": 0}, "on_each_pair's_order": {"agree": 34, "disagree": 0, "too_close_to_tell": 2}, "mean_difference": 1.06, "mean_absolute_difference_as_percent_of_the_mean_size": 4.6, "mean_absolute_difference_in_changes_between_members_as_percent_of_their_mean_size": 4.5}, "r²SCAN-D4 against ωB97M-V": {"on_each_member's_sign": {"agree": 9, "disagree": 0}, "on_each_pair's_order": {"agree": 34, "disagree": 0, "too_close_to_tell": 2}, "mean_difference": 2.2, "mean_absolute_difference_as_percent_of_the_mean_size": 9.6, "mean_absolute_difference_in_changes_between_members_as_percent_of_their_mean_size": 8.0}, "LC-ωPBE-D3(BJ) against ωB97M-V": {"on_each_member's_sign": {"agree": 9, "disagree": 0}, "on_each_pair's_order": {"agree": 34, "disagree": 0, "too_close_to_tell": 2}, "mean_difference": 0.333, "mean_absolute_difference_as_percent_of_the_mean_size": 2.2, "mean_absolute_difference_in_changes_between_members_as_percent_of_their_mean_size": 5.2}}}, {"quantity": "the product's shortest bond from the centre to that ligand, in Å", "methods_and_checks": ["B3LYP-D4 in C-PCM water, with no outer waters. Each species' form was chosen by ωB97M-V, allowing for outer waters, and so needn't be its lowest without them, or in another method."], "members": [{"member": "acetate, as C₂H₃O₂⁻", "note": "In [Mn(C₂H₃O₂)(H₂O)₅]²⁺.", "B3LYP-D4": 1.858}, {"member": "acetylacetonate, as C₅H₇O₂⁻", "note": "In [Mn(C₅H₇O₂)(H₂O)₄]²⁺.", "B3LYP-D4": 1.875}, {"member": "chloride, as Cl⁻", "note": "In [MnCl(H₂O)₅]²⁺.", "B3LYP-D4": 2.207}, {"member": "fluoride, as F⁻", "note": "In [MnF(H₂O)₅]²⁺.", "B3LYP-D4": 1.76}, {"member": "glycinate, as C₂H₄NO₂⁻", "note": "In [Mn(C₂H₅NO₂)(OH)(H₂O)₄]²⁺.", "B3LYP-D4": 1.943}, {"member": "nitrate, as NO₃⁻", "note": "In [Mn(HNO₃)(OH)(H₂O)₄]²⁺.", "B3LYP-D4": 2.327}, {"member": "peroxide, as HO₂⁻", "note": "In [Mn(HO₂)(H₂O)₅]²⁺.", "B3LYP-D4": 1.846}, {"member": "phosphate, as H₂PO₄⁻", "note": "In [Mn(H₂PO₄)(H₂O)₅]²⁺.", "B3LYP-D4": 1.845}, {"member": "silicate, as H₃SiO₄⁻", "note": "In [Mn(H₃SiO₄)(H₂O)₅]²⁺.", "B3LYP-D4": 1.796}]}]}